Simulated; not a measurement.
{"formula": "HfS2", "space_group": "R-3m", "property": "point defect", "of": {"defect": "Ta on Hf's site"}, "method": {"name": "r²SCAN+rVV10 supercell at one k-point, searched from several starting structures in PBEsol, corrected for its size, and set against HSE06's band edges", "program": "VASP 6.6.1, with our DFT code for the band edges and the permittivity, and pydefect 0.10.1 for the correction", "known_error": "Twenty donors' levels were 0.15 eV from measured ones on average, but the seven deeper than 0.1 eV were 0.4 off and the worst 1.4; formation energies were 0.5 eV off for Schottky and Frenkel pairs, nearly all in halides, and a like calculation of neutral oxygen vacancies was 0.8 eV off."}, "notes": ["Charges from +1 to −1 were calculated, in a supercell of 48 atoms whose images lie 10.3 Å apart. There, at one mean-value k-point, away from Γ, VASP relaxed eight defect structures with PBEsol, and then, with r²SCAN+rVV10, the best at each charge that the defect held. A relaxation stops, often at its first step in the second functional, once it is predicted to gain under 4 meV more in the first or 8 meV in the second, and that gain is counted. One that runs out of steps may have up to 50 meV left. The size correction (after Kumagai and Oba) uses a static permittivity of 5 to 36 by axis.", "Where Ta has a partly filled d or f shell, its levels are less sure, since r²SCAN misplaces such a shell.", "Only the nearest neighbours are listed, so longer bonds may be left out.", "The remaining notes are on the crystal's structure and ground state.", "The gap in r²SCAN+rVV10 is typically 20 to 30% too narrow, by our tests."], "caution": "Some of these results are doubtful; see the notes after them.", "values": {"host_band_gap_eV": 1.78, "stable_charges": [1, 0], "further_charges_may_be_stable": true, "transition_levels": [{"charges": "+1/0", "above_valence_band_eV": null, "below_conduction_band_eV": null}], "formation_energy_with_fermi_level_at_valence_band_top_eV": {"+1": -0.78, "0": null}, "formation_energy_with_fermi_level_in_mid_gap_eV": 0.11, "growth_for_these_energies": {"favours_the_defect": "most", "chemical_potentials_from_elements_at_0_K_eV": {"Ta": -2.59, "Hf": -4.36}, "in_equilibrium_with": ["solid TaS₂ from the Materials Project"]}, "unpaired_electrons": {"+1": 0, "0": 1}}, "structure": {"cell": {"a": 3.633, "c": 18.021}, "sites": [["Hf", "3a", 0, 0, 0], ["S", "6c", 0, 0, 0.2536]], "relaxed_in": "r²SCAN+rVV10", "starting_structure": "a calculated one from the Alexandria database"}, "ground_state": {"method": "r²SCAN+rVV10", "program": "our DFT code", "energy_above_hull_meV_per_atom": 7, "magnetic_order": "none"}, "notes_on_the_results": {"notes": ["Aligned by the mean electrostatic potential, HSE06's valence-band top lies 0.31 eV below r²SCAN+rVV10's, and its conduction-band bottom 0.18 eV above r²SCAN+rVV10's, whose gap is 1.28 eV with the supercell's settings. These values leave out spin–orbit coupling, which hardly changes the ground state's gap. Unless it is said below, a deep level stays put while those edges move, so its depth changes by that edge's shift.", "It isn't known whether the defect can turn negative.", "At a charge of +1, it has 6 S at 2.46 Å, where Hf had 6 S at 2.54 Å. At a charge of 0 the defect has the localised electron. 50% of its orbital is on one Ta, with 20% in all on two Hf nearby. The Ta's 6 bonds to S, of 2.46 Å, lengthen by between 0.00 and 0.05 Å. Farther out, two Hf at 3.65 Å move most, by 0.07 Å inwards.", "The following capture's numbers are only for information, and aren't settled, since the energy of one of its two charges isn't. At a charge of 0 the defect can capture a hole from the valence-band top, which frees 1.38 eV. The atoms then move, by 2.0 amu^½ Å in mass-weighted distance, and give 0.28 eV to phonons, so the emission peaks at 1.09 eV. Of that relaxation, 0.15 eV is the correction for the cell's size, mostly for the ions' polarisation beyond it. The motion and its forces are only those within the cell. By the forces that set off that motion, the phonons' mean energy is 31 meV, and so the Huang–Rhys factor is 9.1. That makes the band 0.22 eV wide at half its height in the cold, and 0.30 eV at 300 K. The two states' parabolas cross 1.1 eV up, which is the classical barrier to capture without light. Any error in HSE06's gap passes into these energies.", "At a charge of 0 the electron is loosely trapped. In our tests such ones came out up to 1.1 eV deeper than in HSE06, so that charge's energy and levels aren't settled.", "These numbers aren't settled, and are only for information. With the Fermi level at the valence-band top, the formation energy came out at 0.59 eV at a charge of 0 and 2.56 eV at −1. A localised carrier's energy is from an orbital of the distorted cell without it, and moves with its band edge from r²SCAN to HSE06. Counted from the valence-band top, the runs put the level (+1/0) at 1.38 eV.", "With the Fermi level less than 0.78 eV above the valence-band top its energy is below zero, so it would form until it had pushed the Fermi level back.", "The remaining notes are on the crystal's structure and ground state.", "The crystal lies 7 meV per atom above another structure of this formula, in space group P-3m1."]}, "run_times": {"this_property": ["Our DFT code, r²SCAN single point, 2 runs (3 atoms): 3 s (196 k-points) and 4 s (500 k-points) on 4 vCPUs (AMD EPYC).", "Our DFT code, r²SCAN single point with band energies, 3 runs (3 atoms): from 5 s (196 k-points, bands at 16 k-points) to 6 s (196 k-points, bands at 99 k-points) on 4 vCPUs (AMD EPYC), summing to 16 s.", "Our DFT code, HSE06 single point with band energies (3 atoms, 256 k-points, bands at 3 k-points): 31 s on 16 vCPUs (AMD EPYC).", "Our DFT code, r²SCAN DFPT Γ-point phonons, permittivity and Born charges with their ground state (3 atoms, 242 k-points, further k-points of its own for the field's response): 21 s on 4 vCPUs (AMD EPYC).", "pydefect, finite-size charge corrections, 12 runs: 2 to 3 s each on 4 vCPUs, summing to 32 s.", "Its runs, timed or not, include those on the perfect crystal, and any on an element, but not those behind its hull of competing phases."]}}